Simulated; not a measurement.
{"formula": "HgO", "space_group": "Pnma", "property": "core-level shift in X-ray photoemission", "of": {"line": "O 1s", "reference": "IrO₂, in space group 136"}, "method": {"name": "r²SCAN without spin–orbit coupling, with a core electron taken out of one atom in a supercell of 32 atoms, and the valence electrons relaxed (ΔSCF). Our own script subtracts the reference crystal's result", "program": "VASP 6.6.1, with our DFT code and pydefect 0.10.1 for a charged supercell's images", "known_error": "In our tests on 16 lines of oxides with a gap, 11 shifts were 0.4 to 1.5 eV above the measured ones, by 1.1 on average, and the others, which were Ti's and those of the narrow-gap Bi₂O₂Se, were up to 0.8 below them."}, "notes": ["The hole leaves the supercell charged. The screening part includes a correction of +0.46 eV for its periodic images, with the electrons' permittivity of 4.9 to 6.9 that our DFT code gives in r²SCAN.", "Counted from the valence band's top, as the known error's measurements of such crystals are too, a shift tells as much of that top as of the atom's charge. Counted from the Fermi level, as most spectra are, the line would lie higher by up to that top's real distance from the conduction band. The top is r²SCAN's, whose error differs between kinds of state, so a small shift between two crystals with unlike tops may be the functional's.", "A positive shift is a higher binding energy than the reference's. The initial-state part is from the level's depth in the ground state, and the screening part is positive where the hole is screened less well than in the reference. Satellites, vibrations and surfaces are left out.", "The level's depth is from the crystal's own cell, and the screening part from two runs of the supercell with the same settings, with the hole and without. There the hole's atom is a species of its own, and the others may have softer PAW files.", "The reference was calculated at its measured structure.", "The remaining notes are on the crystal's structure and ground state.", "The gap in r²SCAN+rVV10 is typically 20 to 30% too narrow, by our tests."], "structure": {"cell": {"a": 6.642, "b": 5.483, "c": 3.519}, "sites": [["Hg", "4c", 0.1143, 0.25, 0.2491], ["O", "4c", 0.3634, 0.25, 0.5858]], "relaxed_in": "r²SCAN+rVV10", "starting_structure": "a measured one from the Crystallography Open Database"}, "values": {"binding_energy_from_the_valence_band_top_eV": 528.52, "binding_energy_shift_eV": -1.48, "initial_state_part_eV": -2.03, "screening_part_eV": 0.54, "counted_from": "the valence band's top", "reference_counted_from": "the Fermi level"}, "ground_state": {"method": "r²SCAN+rVV10", "program": "our DFT code", "energy_above_hull_meV_per_atom": 0, "magnetic_order": "none"}, "run_times": {"this_property": ["Our DFT code, r²SCAN DFPT permittivity and Born charges with their ground state (8 atoms, 144 k-points, 576-point k-mesh for the field's response in a reduced basis): 86 s on 16 vCPUs (Intel Xeon).", "pydefect, image-charge correction: 1 s on 4 vCPUs (AMD EPYC).", "Its runs, timed or not, include those on its reference."]}}